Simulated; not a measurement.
{"formula": "Ca4In2Sn5", "space_group": "P2/m", "property": "plasma frequency and Fermi velocity", "method": {"name": "r²SCAN", "program": "The DFT code and BoltzTraP2 26.3.1", "known_error": "In our tests on 28 metals, its plasma frequencies missed the measured ones by 13% in the median and were mostly too high, most of all in the magnets Fe and FeSn, at 1.7 and 2.6 times the measured."}, "notes": ["BoltzTraP2 interpolated the bands from 3971 irreducible k-points. The sums over the Fermi surface are at 300 K, without spin–orbit coupling. The plasma frequency is Drude's, unscreened. All electrons are taken to have one mean free path λ, which isn't calculated. Correlations that make electrons heavier are left out."], "caution": "The crystal's structure or ground state is in some doubt; see the notes after the results.", "values": {"plasma_frequency_eV": 4.55, "rms_fermi_velocity_1e5_m_per_s": 7.41, "resistivity_times_mean_free_path_1e-16_ohm_m2": 19.4, "lowest_plasma_frequency_eV": 2.72, "highest_plasma_frequency_eV": 6.34, "resistivity_times_mean_free_path_along_best_axis_1e-16_ohm_m2": 11.9, "resistivity_times_mean_free_path_along_worst_axis_1e-16_ohm_m2": 37.3}, "structure": {"cell": {"a": 8.264, "b": 3.449, "c": 10.511, "beta": 86.05}, "sites": [["Ca", "2m", 0.2106, 0, 0.4309], ["Ca", "2m", 0.3208, 0, 0.8963], ["In", "2n", 0.4383, 0.5, 0.6332], ["Sn", "1b", 0, 0.5, 0], ["Sn", "2n", 0.078, 0.5, 0.7004], ["Sn", "2n", 0.3153, 0.5, 0.1669]], "relaxed_in": "r²SCAN", "starting_structure": "a calculated one from the Alexandria database"}, "ground_state": {"method": "r²SCAN", "program": "dft", "energy_above_hull_meV_per_atom": 99, "magnetic_order": "none"}, "notes_on_the_results": {"notes": ["The plasma frequency is 6.34 eV along b, 3.80 at 12° from a and 2.72 at 12° from the normal to the ab plane, with a root mean square of 4.55. On their own k-mesh, these sums have 0.39 states per eV and atom at the Fermi level.", "The resistivity times λ is 11.9 × 10⁻¹⁶ Ω m² along b, 22.9 at 12° from a and 37.3 at 12° from the normal to the ab plane, with a harmonic mean of 19.4.", "The remaining notes are on the crystal's structure and ground state.", "The crystal's relaxation moved far from the starting structure.", "Started from a learned potential's guess instead, DFT relaxes the crystal into another form, with space group P2/m and 29.69 Å³ per atom, which is 14 meV per atom lower, and which the energy above the hull doesn't count."]}, "run_times": {"this_property": ["r²SCAN single point with band energies, 10 runs (11 atoms, 144 k-points): from 14 s (bands at 320 k-points) to 99 s (bands at 1,985 k-points) on 16 vCPUs, summing to 6.0 min.", "BoltzTraP2, band interpolation and Boltzmann transport, 4 runs (11 atoms): from 3 s (8 bands, 78 irreducible k-points) to 11 s (9 bands, 1,370 irreducible k-points) on 4 vCPUs (AMD EPYC), summing to 24 s.", "BoltzTraP2, band interpolation and Boltzmann transport (11 atoms, 9 bands, 3,971 irreducible k-points): 68 s on 32 vCPUs (AMD EPYC).", "Together these used 2.2 vCPU-hours."]}}